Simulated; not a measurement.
{"material": "amorphous Al₀.₆P₀.₄O₁.₁₆N₀.₅ on GaN", "family": "amorphous insulators on GaN and silicon carbide", "design": {"channel": "GaN", "host": "Al", "guest": "P", "share": 0.4, "nitrogen": 0.3}, "what": "one cell of amorphous Al₀.₆P₀.₄O₁.₁₆N₀.₅", "formula": "Al27N23O51P18", "method": "Quenched from the melt with the learned potential PET-MAD, which also gave the vibrations, and relaxed with its cell in r²SCAN (our DFT code). The gap with vibrations is from one snapshot, so its difference from the gap at rest is noisy. A gap is at Γ. It passes over one filled level for every 20 anions, and up to as many empty ones that are spread over fewer than ten atoms. The optical permittivity is from r²SCAN in VASP.", "check_against_measurements": {"summary": "Barriers for holes were compared with 18 photoemission values from three groups, mostly of simple oxides on GaN. A change of insulator within one group's values was 0.63 eV off, against 1.03 eV for predicting no change, but among the metal oxides alone it was hardly better than predicting no change. Barriers for electrons failed the same check (1.6 eV off, no better than no change), and oxynitrides, the interface's own dipole and the other properties are unchecked.", "properties": {"barrier for holes": {"bar": "missed, with an error in a change of 0.63 eV, where 0.5 was allowed and predicting no change gives 1.03", "least_change_taken_as_resolved": "0.65 eV"}}, "failed": {"barrier for electrons": "an error in a change of 1.63 eV, against a bar of 0.50 and 1.60 for predicting no change"}}, "known_limit": "Against 12 measured cases on GaN and SiC, ten of this method's conduction edges were within about 0.8 eV, as often high as low. MgO's was about 3 eV too low, and that of an oxide of Al and Ti 1.5 eV too high. So a change in the barrier for electrons between insulators was no better than predicting none.", "caveats": ["By our own rule, a cell is partly crystallised if its cations' strongest Bragg peak is over half a perfect crystal's. Glassy ones have 0.15 to 0.4 of it, and some lie between.", "The hybrid's gaps of these glasses can miss those of real films by about 2 eV either way. Silica's is 9.9 eV against a measured 8.9 (Afanas'ev and Stesmans, 2000), and MgO's barriers on GaN are 2.3 eV for holes and 0.1 for electrons, against a measured 1.2 and 2.8 (Supardan and colleagues, 2019)."], "quench_ps": 13.8, "partly_crystallised": false, "density_g_cm3": 2.653, "optical_permittivity_zz": 2.717, "gap_ev": {"r2scan": 4.274, "hse06": 5.234, "dielectric_dependent_pbe0": 7.052, "dielectric_dependent_pbe0_with_vibrations": 6.762}, "cations": {"Al": {"anions_around": 4.259, "median_bond_angstrom": 1.811}, "P": {"anions_around": 4.0, "median_bond_angstrom": 1.575}}, "largest_force_left_ev_angstrom": 0.06, "structure_from_learned_potential": {"lattice_angstrom": [[11.508, 0.0, 0.0], [0.0, 11.508, 0.0], [0.0, 0.0, 11.508]], "sites_fractional": [["O", 0.0772, 0.5512, 0.5481], ["O", 0.2266, 0.556, 0.3934], ["O", 0.4239, 0.6884, 0.0605], ["O", 0.6481, 0.0841, 0.0925], ["Al", 0.3409, 0.6331, 0.7399], ["O", 0.4845, 0.8908, 0.1327], ["Al", 0.4805, 0.433, 0.4239], ["O", 0.462, 0.0764, 0.4954], ["Al", 0.9118, 0.0782, 0.8394], ["N", 0.5882, 0.9712, 0.7351], ["O", 0.8071, 0.3569, 0.532], ["O", 0.3939, 0.312, 0.3639], ["P", 0.4794, 0.6875, 0.9282], ["N", 0.1747, 0.2971, 0.7092], ["Al", 0.3538, 0.0753, 0.6088], ["O", 0.1224, 0.3733, 0.427], ["Al", 0.5554, 0.6348, 0.5862], ["Al", 0.7308, 0.7772, 0.8817], ["Al", 0.3713, 0.161, 0.3983], ["Al", 0.3095, 0.6676, 0.4513], ["P", 0.7954, 0.6638, 0.6965], ["O", 0.535, 0.4483, 0.2794], ["P", 0.2679, 0.4019, 0.7193], ["Al", 0.0548, 0.5424, 0.6965], ["O", 0.0606, 0.8585, 0.993], ["Al", 0.0178, 0.1085, 0.4829], ["P", 0.0212, 0.9075, 0.6474], ["O", 0.088, 0.9991, 0.575], ["Al", 0.5453, 0.9772, 0.4113], ["O", 0.3419, 0.9258, 0.6494], ["O", 0.764, 0.116, 0.8648], ["Al", 0.5922, 0.7817, 0.1215], ["O", 0.2958, 0.907, 0.0138], ["N", 0.6826, 0.95, 0.5207], ["O", 0.9844, 0.2008, 0.7893], ["O", 0.2974, 0.6877, 0.6065], ["P", 0.6889, 0.286, 0.5299], ["Al", 0.6495, 0.5278, 0.222], ["N", 0.4731, 0.6127, 0.4442], ["N", 0.4769, 0.8428, 0.3708], ["O", 0.3038, 0.4053, 0.5841], ["O", 0.9375, 0.8389, 0.5686], ["P", 0.9401, 0.9068, 0.0198], ["Al", 0.6343, 0.1288, 0.7806], ["N", 0.7125, 0.48, 0.0801], ["O", 0.9175, 0.4298, 0.1638], ["O", 0.8491, 0.8264, 0.9613], ["N", 0.7213, 0.6083, 0.5939], ["O", 0.313, 0.2863, 0.1433], ["N", 0.7481, 0.8026, 0.7183], ["N", 0.5401, 0.2168, 0.8723], ["Al", 0.4245, 0.3656, 0.2106], ["P", 0.4149, 0.9553, 0.0407], ["N", 0.381, 0.3523, 0.7898], ["O", 0.1154, 0.8223, 0.6872], ["O", 0.5362, 0.2581, 0.1681], ["O", 0.9291, 0.8853, 0.1584], ["O", 0.9561, 0.9624, 0.7497], ["N", 0.2144, 0.5253, 0.7607], ["O", 0.4719, 0.5577, 0.6891], ["P", 0.8356, 0.8062, 0.2177], ["Al", 0.1952, 0.2979, 0.5397], ["P", 0.3304, 0.6326, 0.1488], ["N", 0.5911, 0.676, 0.2409], ["P", 0.8262, 0.395, 0.0722], ["O", 0.2155, 0.6751, 0.0974], ["Al", 0.2412, 0.8289, 0.5974], ["O", 0.5543, 0.7878, 0.607], ["O", 0.8065, 0.263, 0.0834], ["N", 0.69, 0.1865, 0.429], ["O", 0.5467, 0.0698, 0.2827], ["N", 0.4159, 0.0885, 0.0988], ["N", 0.8703, 0.057, 0.5002], ["N", 0.699, 0.1805, 0.6368], ["O", 0.8663, 0.6798, 0.1936], ["O", 0.0169, 0.5477, 0.3452], ["Al", 0.4312, 0.9377, 0.7836], ["Al", 0.7767, 0.1283, 0.0206], ["Al", 0.7332, 0.4924, 0.9106], ["P", 0.6413, 0.8791, 0.6509], ["N", 0.4057, 0.7525, 0.8306], ["O", 0.0308, 0.2355, 0.5762], ["Al", 0.1805, 0.8303, 0.0885], ["P", 0.5446, 0.1279, 0.1632], ["O", 0.4803, 0.964, 0.9284], ["Al", 0.8398, 0.9057, 0.4747], ["O", 0.6569, 0.4279, 0.8034], ["Al", 0.8956, 0.5434, 0.2608], ["O", 0.1914, 0.1158, 0.1085], ["N", 0.9169, 0.0395, 0.997], ["O", 0.0747, 0.1138, 0.3478], ["Al", 0.1671, 0.0452, 0.2519], ["P", 0.4112, 0.2145, 0.8342], ["O", 0.3072, 0.2049, 0.9417], ["Al", 0.3085, 0.8762, 0.3181], ["O", 0.4832, 0.5541, 0.9107], ["N", 0.3568, 0.7008, 0.2701], ["P", 0.11, 0.5051, 0.4286], ["O", 0.8674, 0.4209, 0.9463], ["O", 0.7647, 0.6293, 0.8314], ["O", 0.9266, 0.6388, 0.6977], ["O", 0.8431, 0.8288, 0.3471], ["P", 0.4901, 0.7096, 0.3299], ["O", 0.3499, 0.5029, 0.1546], ["O", 0.3109, 0.0454, 0.3209], ["O", 0.2692, 0.1688, 0.5173], ["Al", 0.5118, 0.4488, 0.7967], ["N", 0.6031, 0.7446, 0.9657], ["P", 0.0368, 0.2858, 0.7043], ["Al", 0.7383, 0.4868, 0.4902], ["N", 0.6005, 0.3948, 0.5177], ["O", 0.2472, 0.813, 0.4474], ["O", 0.7632, 0.5183, 0.3385], ["P", 0.3017, 0.1771, 0.0728], ["O", 0.9822, 0.4063, 0.7166], ["N", 0.1787, 0.8912, 0.2271], ["N", 0.3741, 0.1071, 0.7567], ["O", 0.7233, 0.8499, 0.1655], ["P", 0.7403, 0.0969, 0.5238]]}, "structure_after_r2scan": {"lattice_angstrom": [[11.601, 0.239, 0.002], [0.239, 11.271, 0.139], [0.002, 0.139, 11.609]], "sites_fractional": [["O", 0.0695, 0.5564, 0.5421], ["O", 0.2272, 0.5652, 0.3974], ["O", 0.4314, 0.6857, 0.0632], ["O", 0.6457, 0.0797, 0.0843], ["Al", 0.3443, 0.629, 0.7422], ["O", 0.4862, 0.8876, 0.1305], ["Al", 0.4869, 0.436, 0.421], ["O", 0.4609, 0.0773, 0.4949], ["Al", 0.9045, 0.077, 0.8337], ["N", 0.5816, 0.9719, 0.7314], ["O", 0.8081, 0.3477, 0.5314], ["O", 0.3981, 0.3169, 0.3657], ["P", 0.4833, 0.6785, 0.93], ["N", 0.1655, 0.2991, 0.7126], ["Al", 0.3574, 0.0767, 0.6117], ["O", 0.1271, 0.3775, 0.425], ["Al", 0.5567, 0.6249, 0.5925], ["Al", 0.7344, 0.7711, 0.8837], ["Al", 0.3656, 0.1672, 0.402], ["Al", 0.3141, 0.6706, 0.4546], ["P", 0.7963, 0.6617, 0.6981], ["O", 0.5433, 0.4439, 0.2798], ["P", 0.2559, 0.406, 0.7198], ["Al", 0.0529, 0.5508, 0.6914], ["O", 0.0628, 0.8536, 0.9956], ["Al", 0.0099, 0.1153, 0.4796], ["P", 0.0181, 0.9062, 0.6428], ["O", 0.0818, 0.0007, 0.5716], ["Al", 0.5456, 0.9775, 0.4109], ["O", 0.3404, 0.926, 0.6539], ["O", 0.7562, 0.1157, 0.8627], ["Al", 0.5935, 0.7744, 0.1183], ["O", 0.2961, 0.915, 0.0161], ["N", 0.6827, 0.9481, 0.5198], ["O", 0.9727, 0.2026, 0.7836], ["O", 0.3052, 0.6889, 0.6077], ["P", 0.6885, 0.2856, 0.5296], ["Al", 0.6564, 0.5234, 0.2255], ["N", 0.4766, 0.6119, 0.4462], ["N", 0.4763, 0.8459, 0.3722], ["O", 0.2923, 0.406, 0.588], ["O", 0.9399, 0.8362, 0.564], ["P", 0.9401, 0.9004, 0.0169], ["Al", 0.6293, 0.1291, 0.776], ["N", 0.7182, 0.4773, 0.0841], ["O", 0.9201, 0.4145, 0.1711], ["O", 0.8542, 0.8184, 0.9587], ["N", 0.7255, 0.6054, 0.5975], ["O", 0.3196, 0.2945, 0.1415], ["N", 0.7454, 0.8013, 0.7207], ["N", 0.5333, 0.2344, 0.8548], ["Al", 0.4301, 0.367, 0.2127], ["P", 0.4157, 0.957, 0.0399], ["N", 0.3664, 0.3583, 0.7933], ["O", 0.1157, 0.8195, 0.6844], ["O", 0.5385, 0.2574, 0.1648], ["O", 0.9259, 0.8796, 0.1549], ["O", 0.9496, 0.9609, 0.7426], ["N", 0.2052, 0.5341, 0.7576], ["O", 0.4754, 0.5477, 0.6963], ["P", 0.8321, 0.8019, 0.2129], ["Al", 0.187, 0.2989, 0.5454], ["P", 0.3367, 0.6384, 0.1529], ["N", 0.5945, 0.675, 0.2454], ["P", 0.8306, 0.3854, 0.0789], ["O", 0.2224, 0.6835, 0.1012], ["Al", 0.2422, 0.833, 0.5978], ["O", 0.5565, 0.784, 0.6085], ["O", 0.8069, 0.2521, 0.0898], ["N", 0.6822, 0.1898, 0.4272], ["O", 0.5555, 0.0633, 0.2787], ["N", 0.418, 0.0905, 0.0985], ["N", 0.8662, 0.0562, 0.4914], ["N", 0.6974, 0.1751, 0.6337], ["O", 0.8641, 0.6726, 0.1913], ["O", 0.0228, 0.5554, 0.3368], ["Al", 0.4298, 0.9303, 0.7863], ["Al", 0.7741, 0.1246, 0.0169], ["Al", 0.7396, 0.4865, 0.9141], ["P", 0.6385, 0.8769, 0.6508], ["N", 0.4083, 0.7492, 0.8327], ["O", 0.0284, 0.2402, 0.5756], ["Al", 0.1825, 0.8408, 0.0929], ["P", 0.5467, 0.1243, 0.1606], ["O", 0.479, 0.9644, 0.9272], ["Al", 0.8403, 0.9013, 0.4685], ["O", 0.6636, 0.4248, 0.8101], ["Al", 0.8996, 0.5345, 0.2615], ["O", 0.1924, 0.1307, 0.1108], ["N", 0.9136, 0.0354, 0.9899], ["O", 0.072, 0.1262, 0.3484], ["Al", 0.166, 0.0587, 0.253], ["P", 0.4007, 0.2192, 0.8312], ["O", 0.3067, 0.207, 0.9428], ["Al", 0.309, 0.8824, 0.3186], ["O", 0.4828, 0.5429, 0.9166], ["N", 0.3615, 0.7066, 0.2714], ["P", 0.1121, 0.5125, 0.4259], ["O", 0.8731, 0.4102, 0.9543], ["O", 0.7737, 0.6224, 0.8326], ["O", 0.9275, 0.6475, 0.697], ["O", 0.8348, 0.827, 0.3409], ["P", 0.4932, 0.7117, 0.3319], ["O", 0.3547, 0.5059, 0.1631], ["O", 0.3103, 0.0567, 0.3192], ["O", 0.2671, 0.1699, 0.5204], ["Al", 0.5163, 0.4242, 0.8086], ["N", 0.6065, 0.7338, 0.9645], ["P", 0.0288, 0.2902, 0.7032], ["Al", 0.7447, 0.4868, 0.4927], ["N", 0.6033, 0.4016, 0.5214], ["O", 0.2505, 0.8209, 0.4491], ["O", 0.7698, 0.514, 0.3415], ["P", 0.3038, 0.1847, 0.0746], ["O", 0.9751, 0.4153, 0.7122], ["N", 0.1803, 0.9026, 0.229], ["N", 0.3698, 0.1088, 0.7591], ["O", 0.7216, 0.8464, 0.1551], ["P", 0.736, 0.0937, 0.5194]]}, "run_times": ["r²SCAN and HSE06 on the channel's crystal in our DFT code (4 atoms): 11 s on 16 vCPUs (Intel Xeon).", "melt, quench and vibrations of the glass with PET-MAD, 6 runs (119 atoms): 1,850 to 2,402 s each on 4 vCPUs (AMD EPYC).", "r²SCAN relaxation of the glass in our DFT code, with no result: 1,349 s on 16 vCPUs (Intel Xeon).", "r²SCAN relaxation of the glass in our DFT code, 5 runs (119 atoms): 199 to 255 s each on 16 vCPUs (AMD EPYC, Intel Xeon).", "levels of the glass in our DFT code, once with HSE06 and twice with dielectric-dependent PBE0, 5 runs (119 atoms): 127 to 495 s each on 16 vCPUs (AMD EPYC, Intel Xeon).", "melt and quench of the insulator on the channel with PET-MAD, 10 runs (303 atoms): 681 to 2,543 s each on 16 vCPUs (AMD EPYC, Intel Xeon).", "r²SCAN relaxation of the stack in our DFT code, 10 runs (393 atoms): 301 to 726 s each on 16 vCPUs (AMD EPYC, Intel Xeon)."]}